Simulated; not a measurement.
{"formula": "MgMoTeO6", "space_group": "P2_12_12", "property": "second-order optical susceptibility", "method": {"name": "r²SCAN perturbation theory to third order, for the electrons at low frequency with the ions held, on the structure from r²SCAN+rVV10", "program": "The DFT code, with our own scripts for the figures over directions", "known_error": "In our tests on 17 crystals with gaps over 1.5 eV in r²SCAN, a main entry was typically 15% from the one measured with infrared light and at worst 3 times it, in NaNO₂, and small entries were far rougher."}, "notes": ["The response has local fields but no excitons, and keeps r²SCAN's own gap, which is about 3.5 eV on its k-mesh, though a mesh can miss the band edges.", "d is half of χ⁽²⁾, in Voigt's notation with x, y and z along a, b and c. Symmetry, and Kleinman's at low frequency, gives the entries that aren't listed, and all change sign in the inverted crystal.", "A powder's d is Kurtz and Perry's root mean square over orientations, which ignores phase matching. The largest d is a size, without its sign.", "Miller's ratio is the powder's d over the cube of the mean linear susceptibility.", "The values leave out spin–orbit coupling.", "The remaining notes are on the crystal's structure and ground state.", "In a wide-gap oxide of Ti, V, Nb, Ta, Mo or W, the gap in r²SCAN+rVV10 is typically 0 to 15% below the measured edge of absorption, by our tests."], "values": {"powder_d_pm_per_V": 4.04, "largest_d_with_pump_and_harmonic_polarised_alike_pm_per_V": 5.52, "light_polarised_for_that_d": "at θ = 55° from z and φ = 45° from x", "d_pm_per_V": {"d14": 4.78}, "refractive_indices_for_light_polarised": {"along a": 2.11, "along b": 2.178, "along c": 1.866}, "miller_ratio_pm_per_V": 0.12}, "structure": {"cell": {"a": 5.02, "b": 5.255, "c": 8.816}, "sites": [["Mg", "2a", 0, 0, 0.0317], ["Mo", "2b", 0, 0.5, 0.6889], ["Te", "2b", 0, 0.5, 0.2465], ["O", "4c", 0.1492, 0.2831, 0.5721], ["O", "4c", 0.2233, 0.671, 0.1065], ["O", "4c", 0.2346, 0.1733, 0.2068]], "relaxed_in": "r²SCAN+rVV10", "starting_structure": "a measured one from the Crystallography Open Database"}, "ground_state": {"method": "r²SCAN+rVV10", "program": "dft", "energy_above_hull_meV_per_atom": 11, "magnetic_order": "none"}, "run_times": {"this_property": ["r²SCAN DFPT Raman tensors and χ⁽²⁾ with their ground state (18 atoms, 18 k-points, 48-point k-mesh for the density and further k-points of its own for the field's response): 1.9 min on 16 vCPUs (AMD EPYC)."]}}